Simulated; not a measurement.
{"conductor": "Ru (hcp)", "space_group": "P6_3/mmc (194)", "shape": "a free-standing wire along [2-1-10]", "atoms_in_the_bare_cut's_repeat": "Ru6", "nominal_diameter_nm_at_r²SCAN's_lattice": 0.62, "series": ["The wires of Ru (hcp) along [2-1-10]"], "about": "The ballistic conductance counts the channels that are open along the current, with the atoms at rest. It's the most that this perfect periodic structure could pass, with ideal contacts, and isn't a resistivity: a real line conducts far less once it's longer than a mean free path, and roughness can scatter its surface's states most.", "method": "Plane-wave PAW DFT in VASP, in r²SCAN, PBEsol and RPBE, at 450 eV, with the datasets Ru_pv, about 11 Å of vacuum and no dipole correction. The structure is r²SCAN's, and in PBEsol and RPBE it's scaled evenly to that method's own bulk volume, without being relaxed again. The self-consistent run, which gives the work function, has a Gaussian smearing of 0.06 eV, and k-points that span 60 Å or more. In its fixed potential we took the bands and their slopes at 96 k-points in r²SCAN, on a mesh that is 4 times as fine near the Fermi level. Our own script then continued each level linearly across its cell of that mesh, found the chemical potential at 300 K, and averaged the number of open channels over the electrons' energies. The bulk's values are calculated likewise, along the same direction. The nominal diameter and cross-section are those of a cylinder that holds the conductor's atoms at the bulk's mean volume for an atom. The excess energy is at 0 K, over as much of the bulk crystal as its atoms make. 1 fΩ m² is 10⁻¹⁵ Ω m², and one quantum is 77.5 µS.", "structure_found_by": "Of the round cuts of about this diameter through the crystal, we took the one that breaks the fewest bonds for its girth, by a count of bonds and not by DFT. It keeps r²SCAN's bulk lattice along its axis, in the shortest repeat. PBEsol relaxed all its atoms, both as cut and from a shaken start with no symmetry. The shaken one ended no lower, to within 4 meV, so r²SCAN then relaxed the other. Longer repeats and other packings weren't searched, so it needn't be the lowest form, and a real wire might reconstruct or break up. r²SCAN's relaxation has 0.1 eV of smearing, and k-points that span 40 Å or more. With those it also tried a start with parallel moments and one with mixed signs. The cell is 0.082 eV lower with moments, so it was relaxed again with them, and the other methods start from those. Each method's final run also started from larger moments, whose state is taken, with no further relaxation, if it's over 3 meV lower. r²SCAN was also searched again with its final run's settings, from parallel and mixed moments, and the lowest settled state is taken if it's over 3 meV lower, in that method alone and with no further relaxation. Another magnetic order may be lower still.", "tests": "Our sums gave free electrons' exact conductance within 1% in one, two and three dimensions, but they can miscount at a node or a small gap, usually upwards, unless the mesh there is very fine. Several metals' bulk conductances are within about 1% of those that a second code, our DFT code, gave by another method, and CoSi's and CuAl2's within 3%. A finer mesh moved most tested bulks' by at most about 1%. In six wires, of Cu, Ru, Mo, NiAl, CoSi and NbAs, a cutoff of 600 eV, 5 Å more vacuum or denser k-points in the self-consistent run moved r²SCAN's conductance by at most 1.3%, its excess energy by 0.2% and its work function by 0.09 eV (2%). Two other settings matter more. ", "lab_check": "The conductance hasn't been checked against measurements. The work functions missed our check, on 24 clean faces of ten elements, in films of 1.5 nm or more, against Derry, Kern and Worth's recommended values (as arXiv:1902.07811 quotes them). On average r²SCAN's were 0.28 eV (5.9%) off, PBEsol's 0.20 eV (4.2%) and RPBE's 0.41 eV (8.7%), mostly too low, where our mark was 5%. Their changes between faces were 38 to 43% off, against a mark of 35%, though about 89% had the right sign.", "doubts": ["Some of these results are doubtful; see the notes after them."], "results": {"r²SCAN": {"ballistic_conductance_along": {"[2-1-10]": {"in_quanta_of_2e2_over_h": 3.91, "per_area_of_the_cross_section_per_fOhm_m2": 1.01, "the_bulk's_per_fOhm_m2": 1.46, "over_the_bulk's": 0.693, "quanta_with_the_chemical_potential_shifted_by_eV": {"-0.2": 5.45, "-0.1": 4.72, "+0.1": 4.76, "+0.2": 4.83}, "percent_in_the_up_spin": 37, "conductivity_over_the_bulk's_if_all_states_had_one_lifetime": 0.359}}, "the_bulk's_density_of_states": 0.771, "excess_energy_eV_per_atom": 1.795, "excess_energy_per_nominal_surface_J_m2": 3.28}, "PBEsol": {"lengths_scaled_by": 0.9942, "ballistic_conductance_along": {"[2-1-10]": {"in_quanta_of_2e2_over_h": 5.22, "per_area_of_the_cross_section_per_fOhm_m2": 1.36, "the_bulk's_per_fOhm_m2": 1.47, "over_the_bulk's": 0.927, "quanta_with_the_chemical_potential_shifted_by_eV": {"-0.2": 6.88, "-0.1": 5.56, "+0.1": 4.64, "+0.2": 4.4}, "percent_in_the_up_spin": 40, "conductivity_over_the_bulk's_if_all_states_had_one_lifetime": 0.368}}, "density_of_states_at_the_chemical_potential_per_eV_and_atom_of_the_conductor": 1.78, "the_bulk's_density_of_states": 0.777, "work_function_eV": 4.56, "excess_energy_eV_per_atom": 1.916, "excess_energy_per_nominal_surface_J_m2": 3.54, "moments_in_the_atoms'_spheres_muB": {"least": -0.05, "sum": 0.87}}, "RPBE": {"lengths_scaled_by": 1.0099, "ballistic_conductance_along": {"[2-1-10]": {"in_quanta_of_2e2_over_h": 4.99, "per_area_of_the_cross_section_per_fOhm_m2": 1.26, "the_bulk's_per_fOhm_m2": 1.43, "over_the_bulk's": 0.88, "quanta_with_the_chemical_potential_shifted_by_eV": {"-0.2": 6.34, "-0.1": 4.92, "+0.1": 4.69, "+0.2": 4.72}, "percent_in_the_up_spin": 39, "conductivity_over_the_bulk's_if_all_states_had_one_lifetime": 0.386}}, "density_of_states_at_the_chemical_potential_per_eV_and_atom_of_the_conductor": 1.48, "the_bulk's_density_of_states": 0.845, "work_function_eV": 4.26, "excess_energy_eV_per_atom": 1.553, "excess_energy_per_nominal_surface_J_m2": 2.78, "moments_in_the_atoms'_spheres_muB": {"least": -0.08, "most": 0.34, "sum": 1.39}}, "PBEsol+SOC": {"no_result": "It's magnetic in PBEsol, and we added spin–orbit coupling only where there are no moments."}}, "agreement_on_the_conductance_per_area": {"[2-1-10]": {"range_across_methods_as_percent_of_their_mean": 29, "it_is": "below the bulk's in every method"}}, "inside_the_wire": {"about": "In r²SCAN. The shares of the conductance along [2-1-10] weigh each state by its projections on the atoms' spheres, which favour d orbitals.", "a_bond_joins_atoms_of_the_ideal_cut_within_A": 3.17, "percent_of_the_bulk's_bonds_lost": 39, "mean_change_in_a_bond's_length_percent": -3.4, "widest_distance_across_between_nuclei_A": 4.6, "percent_of_atoms_that_lost_a_bond": 100, "percent_of_the_conductance_on_those": 100}, "structure_in_r²SCAN": {"repeat_A": [[2.7086, 0.0, 0.0]], "currents'_directions": {"[2-1-10]": [1.0, 0.0, 0.0]}, "atoms_A": [["Ru", 1.354, 3.384, 6.971], ["Ru", 0.0, 5.595, 6.972], ["Ru", 1.354, 4.84, 4.9], ["Ru", 0.0, 2.746, 4.932], ["Ru", 1.354, 4.839, 9.043], ["Ru", 0.0, 2.746, 9.011]]}, "notes_on_the_results": {"doubts": ["It has moments in r²SCAN, unlike the bulk in these runs. r²SCAN tends to overestimate a metal's moments, so they may be too large or spurious.", "The methods differ by over half on the largest moment, which is part of their spread."]}, "run_times": ["r²SCAN relaxation of a bulk crystal, in VASP, 2 runs (2 atoms): 24 to 67 s each on 16 vCPUs (AMD EPYC).", "r²SCAN bands of a bulk crystal, in VASP (2 atoms): 178 s on 16 vCPUs (AMD EPYC).", "PBEsol relaxation of a bulk crystal, in VASP, 2 runs (2 atoms): 9 to 29 s each on 16 vCPUs (AMD EPYC).", "PBEsol bands of a bulk crystal, in VASP (2 atoms): 74 s on 16 vCPUs (AMD EPYC).", "RPBE relaxation of a bulk crystal, in VASP, 2 runs (2 atoms): 18 to 44 s each on 16 vCPUs (AMD EPYC, Intel Xeon).", "RPBE bands of a bulk crystal, in VASP (2 atoms): 67 s on 16 vCPUs (AMD EPYC).", "PBEsol bands with spin–orbit coupling of a bulk crystal, in VASP (2 atoms): 340 s on 16 vCPUs (AMD EPYC).", "PBEsol relaxation of a wire, in VASP, 2 runs (6 atoms): 53 to 73 s each on 16 vCPUs (AMD EPYC, Intel Xeon).", "r²SCAN relaxation of a wire, in VASP, 2 runs (6 atoms): 86 to 333 s each on 16 vCPUs (AMD EPYC).", "r²SCAN single point of a wire, in VASP, 5 runs (6 atoms): 104 to 540 s each on 16 vCPUs (AMD EPYC, Intel Xeon).", "r²SCAN bands of a wire, in VASP (6 atoms): 1,081 s on 16 vCPUs (AMD EPYC).", "r²SCAN single point of a bulk crystal, in VASP (2 atoms): 160 s on 16 vCPUs (Intel Xeon).", "PBEsol bands of a wire, in VASP (6 atoms): 404 s on 16 vCPUs (AMD EPYC).", "PBEsol single point of a wire, in VASP (6 atoms): 79 s on 16 vCPUs (AMD EPYC).", "PBEsol single point of a bulk crystal, in VASP (2 atoms): 46 s on 16 vCPUs (Intel Xeon).", "RPBE bands of a wire, in VASP (6 atoms): 380 s on 16 vCPUs (Intel Xeon).", "RPBE single point of a wire, in VASP (6 atoms): 78 s on 16 vCPUs (AMD EPYC).", "RPBE single point of a bulk crystal, in VASP (2 atoms): 57 s on 16 vCPUs (Intel Xeon)."]}